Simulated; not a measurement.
{"property": "how strain changes a point defect's energies", "host": "θ-phase CuAl2", "formula": "CuAl2", "defect": "Mg on a site of Cu", "symbol": "Mg_Cu", "method": "Plane-wave PAW DFT, in a supercell of 96 sites with 6×6×6 k-points, Methfessel–Paxton smearing of 0.2 eV and the defect's own symmetry, at 0 K and without vibrations, dispersion or spin–orbit coupling. It started on that site and was rattled and relaxed, and no other site was searched. PBEsol relaxed the atoms to 0.005 eV/Å without strain, and to 0.01 at each strain of the series. r²SCAN and RPBE each moved the atoms again, without strain. Each method has its own lattice and elastic constants, and its cutoff's middle is 390 eV in PBEsol, 450 eV in r²SCAN and 390 eV in RPBE. Each relaxed cell was searched for lower electronic states of that symmetry. A strained one starts from the unstrained structure and magnetic order, so another form may come lower under strain. Dipoles come from the stress less the perfect supercell's, averaged over the defect's own symmetry.", "known_error": "On about 4×4×4 k-points the main method (PBEsol, or RPBE in Fe, Co and Ni) missed 63 measured volumes of solutes and vacancies in elemental metals by just over 25% of their mean size on average, with every clear sign right, which narrowly fails a mark that was set beforehand. It was worst in iron and for both vacancies that were checked, whose contractions came out about twice the measured ones. No compound was checked. The series' departures from straight lines depend on the k-mesh, and are unsure.", "definitions": "Strain and stress are positive in tension. The conventional cell's a lies along x and its b in the plane of x and y, and tensors are listed as xx, yy, zz, yz, xz and xy. The elastic dipole is minus the formation energy's slope in the strain, with the atoms' chemical potentials fixed. The relaxation volume is that energy's slope in the pressure, where 1 Å³ is 6.24 meV/GPa. It's the crystal's change of volume at a fixed number of sites. An atom's listed neighbours are only its nearest, and may leave out bonds that are over about a tenth longer. Under biaxial strain the crystal is a film on the named plane with a free face, and under uniaxial stress a bar along the named direction with free sides, both by linear elasticity.", "notes": ["In this host the slopes under biaxial strain or uniaxial stress may depend on the k-mesh. In three of eight repeats on a finer k-mesh in non-cubic metals, a single defect's slope under biaxial strain or uniaxial stress moved by 12 to 17%, while its volume held."], "host_crystal": {"space_group": "I4/mcm", "a_b_c_Å": {"PBEsol": [5.999, 5.999, 4.818], "r²SCAN": [6.001, 6.001, 4.8], "RPBE": [6.107, 6.107, 4.913]}, "volume_per_atom_Å3": {"PBEsol": 14.45, "r²SCAN": 14.4, "RPBE": 15.27}, "bulk_modulus_GPa": {"PBEsol": 109, "r²SCAN": 114, "RPBE": 94}, "elastic_constants_in_PBEsol_GPa": {"C11": 186, "C12": 78, "C13": 65, "C33": 194, "C44": 33, "C66": 54}}, "structure_in_PBEsol": {"point_group_within_0.04_Å": "422", "in_words": "One Mg has 2 Cu at 2.42 Å and 8 Al at 2.71 Å, and lies on a site of Cu, which in the perfect crystal has 10 neighbours at a mean 2.53 Å.", "nearest_atoms_Å": ["Mg 0.00 0.00 0.00", "Cu 0.00 0.00 2.42", "Cu 0.00 0.00 -2.42", "Al 2.16 -1.00 1.29", "Al 2.16 1.00 -1.29", "Al 1.00 2.16 1.29", "Al -2.16 1.00 1.29", "Al -1.00 -2.16 1.29", "Al 1.00 -2.16 -1.29", "Al -1.00 2.16 -1.29", "Al -2.16 -1.00 -1.29"]}, "Bader_charges_and_volumes_in_PBEsol": "Mg +1.42 e and 5.7 Å³; the perfect host's Al +0.90 e and 11.9 Å³; the perfect host's Cu -1.81 e and 19.5 Å³", "elastic_dipole_eV": {"PBEsol": [8.0, 8.0, 9.3, 0.0, 0.0, 0.0], "r²SCAN": [8.3, 8.3, 9.6, 0.0, 0.0, 0.0], "RPBE": [7.2, 7.2, 8.6, 0.0, 0.0, 0.0]}, "relaxation_volume_Å3": {"PBEsol": 12.4, "r²SCAN": 12.3, "RPBE": 13.1}, "slopes_of_the_formation_energy": {"meV_per_%_of_biaxial_strain": {"(0 0 1)": {"PBEsol": -97, "r²SCAN": -101, "RPBE": -89}}, "meV_per_%_of_strain_under_uniaxial_stress": {"[1 0 0]": {"PBEsol": -32, "r²SCAN": -32, "RPBE": -29}}}, "agreement_of_the_methods": "Each of the defect's volumes and slopes has 3 methods. Of the 3 that aren't close to zero, they agree on every sign, and their range is a median 10% of the largest size.", "series_in_PBEsol": {"hydrostatic_pressure": {"volume_change_%": [-1.5, 0.0, 1.5], "pressure_GPa": [1.69, 0.0, -1.58], "defect": {"change_in_formation_energy_meV": [127, 0, -126], "mean_distance_from_Mg_to_its_2_nearest_Cu_Å": [2.402, 2.417, 2.431]}}, "biaxial_strain_on_(0 0 1)": {"strain_%": [-2.0, -1.0, 0.0, 1.0, 2.0], "stress_GPa": [-4.53, -2.26, 0.0, 2.13, 4.16], "volume_change_per_unit_strain": 1.33, "defect": {"change_in_formation_energy_meV": [220, 103, 0, -94, -189], "mean_distance_from_Mg_to_its_2_nearest_Cu_Å": [2.444, 2.43, 2.417, 2.403, 2.39]}}, "uniaxial_stress_along_[1 0 0]": {"strain_%": [-1.0, 0.0, 1.0], "stress_GPa": [-1.43, 0.0, 1.45], "volume_change_per_unit_strain": 0.44, "defect": {"change_in_formation_energy_meV": [32, 0, -31], "mean_distance_from_Mg_to_its_2_nearest_Cu_Å": [2.421, 2.417, 2.412]}}}, "run_times": ["PBEsol relaxation, in the DFT code (96 atoms): 23 s on 32 vCPUs (Intel Xeon).", "PBEsol relaxation and search for lower states of the perfect supercell, in the DFT code (96 atoms): 37 s on 32 vCPUs (AMD EPYC).", "PBEsol relaxation and search for lower states, in the DFT code (96 atoms): 94 s on 32 vCPUs (AMD EPYC).", "PBEsol relaxations and searches for lower states under strain of the perfect supercell, in the DFT code, 3 runs (96 atoms): 70 to 139 s each on 32 vCPUs (AMD EPYC).", "PBEsol relaxations and searches for lower states under strain, in the DFT code, 3 runs (96 atoms): 171 to 635 s each on 32 vCPUs (AMD EPYC, Intel Xeon).", "r²SCAN relaxation and search for lower states of the perfect supercell, in the DFT code (96 atoms): 51 s on 32 vCPUs (AMD EPYC).", "r²SCAN relaxation and search for lower states, in the DFT code (96 atoms): 175 s on 32 vCPUs (AMD EPYC).", "RPBE relaxation and search for lower states of the perfect supercell, in the DFT code (96 atoms): 33 s on 32 vCPUs (AMD EPYC).", "RPBE relaxation and search for lower states, in the DFT code (96 atoms): 266 s on 32 vCPUs (AMD EPYC)."]}